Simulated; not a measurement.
{"formula": "Cs2HgZn2H6", "space_group": "P-1", "property": "relaxed structure and formation energy", "method": {"name": "r²SCAN", "program": "dft", "known_error": "On compounds other than oxides and halides in our tests, it missed measured formation enthalpies by 0.06 eV per atom and volumes by 1.6% on average. Its competing phases and elements may have used any of our builds. Put on one zero, their energies agreed within 0.13 meV per atom in nine of ten, but about one magnetic run in fifty ended in another state."}, "notes": ["A learned potential took the relaxation's first steps, and DFT finished it. No distortion of lower symmetry was looked for, except any that an order of spins or orbitals brings, so the crystal may be unstable against one.", "The values with spin–orbit coupling rest on a further run, with no atom moved. All the others leave it out.", "The hull is built from a list of measured and predicted phases of these elements, in the same method. Most of those were relaxed by a learned potential and then loosely by DFT, which in a few left the potential's cell as it was.", "The formation energy leaves out zero-point energy, which matters with so much hydrogen.", "A label such as H1 counts that element's sites, in the structure's order.", "The formation energy is relative to bcc Cs, solid Hg, hcp Zn and H₂ molecules.", "Our list of phases has no other structure of this formula, so none was compared.", "The gap in r²SCAN is typically 20 to 30% too narrow, by our tests."], "values": {"formation_energy_eV_per_atom": -0.188, "energy_above_hull_meV_per_atom": 38, "cohesive_energy_eV_per_atom": 1.9, "band_gap_eV": 2.94, "gap_is_direct": false, "least_direct_gap_eV": 3.42, "density_g_per_cm3": 4.13, "volume_Å3_per_atom": 22.07, "magnetic_order": "none", "formation_energy_with_spin_orbit_eV_per_atom": -0.181, "band_gap_with_spin_orbit_eV": 2.85, "least_direct_gap_with_spin_orbit_eV": 3.28, "dimensions_of_bonding": 3, "is_polar": false, "nearest_neighbours_Å": {"Zn–H": 1.59, "Cs–H": 3.05, "Hg–H": 3.08}, "neighbours": {"Cs": "8 H at 3.05 to 3.54 Å and 1 Zn at 3.52 Å", "Hg": "6 H (2 at 3.08, 2 at 3.10 and 2 at 3.55 Å)", "Zn": "4 H at 1.59 to 1.77 Å and 1 Zn at 2.48 Å [ZnH₄ tetrahedron, uneven bonds, angles 90 to 119°]", "H1": "2 Zn at 1.73 and 1.77 Å (90° apart), 2 Cs at 3.42 and 3.54 Å and 1 Hg at 3.55 Å", "H2": "1 Zn at 1.59 Å, 3 Cs (1 at 3.05, 1 at 3.12 and 1 at 3.41 Å) and 1 Hg at 3.10 Å", "H3": "1 Zn at 1.60 Å, 3 Cs (1 at 3.08, 1 at 3.17 and 1 at 3.37 Å) and 1 Hg at 3.08 Å"}, "lowest_mixture_of_other_formulas": [{"formula": "CsZnH3", "space_group": "P2_1/c", "share_of_atoms": 0.868, "formation_energy_eV_per_atom": -0.245, "structure_is_from": "Alexandria"}, {"formula": "CsHg11", "space_group": "Pm-3m", "share_of_atoms": 0.099, "formation_energy_eV_per_atom": -0.134, "structure_is_by_analogy": true}, {"formula": "H2", "share_of_atoms": 0.025}, {"formula": "Zn", "share_of_atoms": 0.008}], "energy_above_that_mixture_meV_per_atom": 38}, "structure": {"cell": {"a": 6.227, "b": 6.371, "c": 7.369, "alpha": 96.81, "beta": 104.87, "gamma": 116.77}, "sites": [["Cs", "2i", 0.4628, 0.7241, 0.2527], ["Hg", "1a", 0, 0, 0], ["Zn", "2i", 0.1726, 0.5693, 0.6598], ["H", "2i", 0.041, 0.3369, 0.4398], ["H", "2i", 0.1162, 0.4452, 0.8301], ["H", "2i", 0.4621, 0.7578, 0.685]], "relaxed_in": "r²SCAN", "before_relaxation": {"source": "a calculated one from the Alexandria database", "space_group": "P-1", "cell": {"a": 6.217, "b": 6.439, "c": 7.39, "alpha": 96.38, "beta": 105.4, "gamma": 115.78}, "sites": [["Cs", "2i", 0.4579, 0.7196, 0.2545], ["Hg", "1a", 0, 0, 0], ["Zn", "2i", 0.1751, 0.5775, 0.6629], ["H", "2i", 0.058, 0.3476, 0.4439], ["H", "2i", 0.1248, 0.4496, 0.8345], ["H", "2i", 0.4607, 0.7731, 0.687]]}}, "notes_on_the_results": {"notes": ["Through its 6 H, Hg shares corners with 8 Zn. Through its 4 H, Zn shares an edge with 1 Zn, and corners with 4 Hg. That count leaves out Cs.", "No moments survive from a start with parallel spins.", "The band gap is indirect, from the zone-boundary point k = (0.5, 0, 0) to the zone-boundary point k = (0.5, −0.5, 0). The least direct gap lies at a point near k = (0.32, 0.19, 0.25). Here k is in the reciprocal axes of the conventional cell."]}, "run_times": {"relaxation_and_ground_state": ["The learned potential PET-MAD, first guess at the structure, which DFT may not use (11 atoms): 12 s on 4 vCPUs (AMD EPYC).", "r²SCAN single point, 2 runs (11 atoms): 11 s (36 k-points) and 19 s (48 k-points, spin-polarised) on 4 vCPUs (Intel Xeon).", "r²SCAN single point (11 atoms, 180 k-points): 4 s on 16 vCPUs (AMD EPYC).", "r²SCAN relaxation (11 atoms, 48 k-points, 5 steps): 15 s on 16 vCPUs (Intel Xeon).", "r²SCAN single point with band energies, 2 runs (11 atoms, 48 k-points): 6 s (bands at 74 k-points) and 10 s (bands at 179 k-points) on 16 vCPUs (Intel Xeon).", "r²SCAN single point with band energies (11 atoms, 48 k-points, bands at 30 k-points): 9 s on 4 vCPUs (Intel Xeon).", "r²SCAN+SOC single point with band energies (11 atoms, 36 k-points, bands at 15 k-points): 4 s on 16 vCPUs (AMD EPYC).", "Together these used 14 vCPU-minutes."]}}